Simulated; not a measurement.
{"formula": "Pb4Te3I2", "space_group": "C2/m", "property": "orbital make-up of the electronic states", "method": {"name": "r²SCAN+rVV10, with Löwdin's projections of the states", "program": "our DFT code", "known_error": "In our tests on 61 crystals, our DFT code and VASP agreed within 0.05 eV on a centre and 1 point on a share nine times in ten, but another choice of orbitals often changes a share by 10 to 60% of itself, and typically moves a centre by 0.1 eV, or by 0.3 for an early metal's d and 0.7 for a metal's p."}, "notes": ["Our DFT code projects the states on free atoms' orbitals, made orthogonal by Löwdin's method, and our own script averages over energy, so counts and shares are approximate.", "A shell's centre is the mean energy of the middle 80% of its filled states, over all its element's atoms, and its marks are the means around their 10% and 90% points. Its count includes its share of the bonds, so a formally empty shell has one too.", "Energies are from the valence-band top, and states are counted down to −17 eV. A shell may have gaps between its marks, so its centre is a mean and needn't be a level. Weight in a distant band can pull a mark far out, and the centre too.", "The shares of the highest filled and the lowest empty state are means over any states that are degenerate with them. Those within 0.3 eV can differ, since a flatter band nearby can outweigh that state.", "The rest of the states lies in shells that aren't named, such as most elements' outer s, or in no orbital, as between the atoms.", "These states are calculated without spin–orbit coupling, which would split I 5p, Pb 6p and Te 5p, and could mix or swap the make-up of the band edges.", "The remaining notes are on the crystal's structure and ground state.", "Without spin–orbit coupling, the gap in r²SCAN+rVV10 of a compound of Pb, Bi or Po can be far wider than the real one, as it is in PbTe and Bi₂Te₃.", "With spin–orbit coupling a gap in r²SCAN+rVV10 is usually too narrow, so it needn't be nearer the real one than the gap without."], "values": {"filled_shells": {"Pb 6s": {"electrons_per_atom": 2.0, "centre_eV": -7.55, "lower_mark_eV": -9.8, "upper_mark_eV": -2.2}, "Pb 6p": {"electrons_per_atom": 1.7, "centre_eV": null, "lower_mark_eV": null, "upper_mark_eV": -1.2}, "Te 5s": {"electrons_per_atom": 1.8, "centre_eV": -10.55, "lower_mark_eV": -11.5, "upper_mark_eV": -7.1}, "Te 5p": {"electrons_per_atom": 4.4, "centre_eV": -1.87, "lower_mark_eV": -5.0, "upper_mark_eV": -0.6}, "I 5p": {"electrons_per_atom": 5.3, "centre_eV": -2.39, "lower_mark_eV": -3.7, "upper_mark_eV": -1.1}}, "shares_within_0.3_eV_of_the_valence_band_top_percent": {"Te 5p": 67, "Pb 6s": 18, "Pb 6p": 7, "I 5p": 5, "Te 5s": 1, "the rest": 2}, "shares_within_0.3_eV_of_the_conduction_band_bottom_percent": {"Pb 6p": 74, "Te 5s": 12, "Te 5p": 4, "I 5p": 3, "the rest": 7}, "shares_of_the_highest_filled_state_percent": {"Te 5p": 72, "Pb 6s": 21, "I 5p": 3, "Pb 6p": 2, "the rest": 2}, "shares_of_the_lowest_empty_state_percent": {"Pb 6p": 74, "Te 5s": 13, "I 5p": 3, "Te 5p": 2, "the rest": 8}}, "structure": {"cell": {"a": 15.173, "b": 4.582, "c": 11.147, "beta": 118.81}, "sites": [["Pb", "4i", 0.198, 0, 0.2928], ["Pb", "4i", 0.3879, 0, 0.0853], ["Te", "2a", 0, 0, 0], ["Te", "4i", 0.2007, 0, 0.7969], ["I", "4i", 0.4023, 0, 0.5929]], "relaxed_in": "r²SCAN+rVV10", "starting_structure": "a calculated one from the Alexandria database"}, "ground_state": {"method": "r²SCAN+rVV10", "program": "our DFT code", "energy_above_hull_meV_per_atom": 21, "magnetic_order": "none"}, "notes_on_the_results": {"notes": ["Part of Pb 6p lies far down, among the s bands, which pull its lower mark down to −10.4 eV, and can pull its centre too, which comes out at −3.37 eV, so neither is given as a value."]}, "run_times": {"this_property": ["Our DFT code, r²SCAN+rVV10 single point with density of states (9 atoms, 6×6×6 k-mesh, 13×13×13 k-mesh for the density of states): 2.9 min on 16 vCPUs (Intel Xeon)."]}}